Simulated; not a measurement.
{"material": "amorphous Zn₅₆Ge₂₄In₂₀ oxide", "nominal_atomic_percent": {"Ge": 10.26, "In": 8.55, "O": 57.26, "Zn": 23.93}, "how_its_cells_were_made": "The learned potential PET-MAD-S 1.6 cooled 6 melts of about 98 atoms (starting temperature 3300 to 3700 K) at 72 to 81 K/ps, with its pressure corrected to DFT's, to 45% of their starting temperature, and then to 300 K in a few ps. VASP, in r²SCAN+rVV10 without spin, then relaxed each glass's atoms and volume at 0 K. Springs kept the hot anions from pairing. So fast a quench leaves more disorder than a real glass has, and the composition may really crystallise or unmix.", "cell": "Number 5 of 6. One cell's values scatter about the glass's.", "atoms_in_the_cell": {"Ge": 10, "In": 10, "O": 59, "Zn": 24}, "structure": {"method": "A learned potential's quench, last relaxed in r²SCAN+rVV10 by our DFT code.", "cubic_cell_side_angstrom": 10.876, "positions_angstrom": {"Ge": [[1.47, 6.81, 4.95], [8.85, 3.9, 9.42], [10.21, 2.79, 6.61], [8.37, 8.13, 2.08], [5.48, 4.77, 5.88], [3.72, 2.52, 9.71], [8.9, 8.02, 5.4], [8.41, 10.39, 10.22], [4.12, 3.23, 3.52], [5.78, 3.13, 0.81]], "In": [[3.25, 8.99, 5.98], [2.42, 9.97, 10.16], [7.96, 10.51, 6.7], [10.66, 5.58, 2.1], [7.04, 2.46, 7.35], [2.19, 1.28, 7.39], [8.27, 5.07, 4.59], [5.77, 5.31, 9.26], [0.16, 10.47, 1.57], [9.35, 2.81, 1.61]], "O": [[8.92, 1.61, 6.5], [5.69, 2.82, 2.79], [5.21, 8.63, 5.04], [8.44, 1.44, 2.81], [1.26, 7.94, 6.29], [5.84, 4.9, 0.92], [0.94, 2.28, 5.76], [8.16, 2.37, 9.09], [9.79, 0.5, 0.03], [4.01, 7.56, 2.01], [2.71, 0.07, 5.78], [6.27, 0.56, 7.55], [8.36, 7.49, 3.79], [1.11, 10.52, 8.49], [1.52, 5.84, 0.9], [4.36, 5.96, 6.69], [6.26, 7.26, 8.72], [9.62, 9.6, 5.46], [2.96, 7.55, 4.41], [6.2, 5.88, 4.67], [5.41, 10.57, 2.29], [8.96, 10.39, 8.54], [8.69, 4.7, 2.52], [5.35, 3.3, 9.77], [0.84, 8.65, 0.83], [2.1, 8.09, 9.25], [9.86, 3.8, 5.15], [6.8, 10.81, 10.64], [6.77, 7.61, 1.62], [7.4, 2.53, 0.74], [0.59, 6.97, 3.43], [8.57, 8.69, 10.57], [9.55, 4.25, 7.78], [4.45, 9.39, 10.41], [8.95, 9.74, 2.22], [10.11, 3.78, 10.68], [2.09, 0.2, 0.99], [7.66, 8.34, 6.65], [3.18, 3.08, 8.0], [4.36, 2.06, 0.65], [7.25, 0.22, 4.77], [4.25, 3.64, 5.22], [3.96, 6.06, 10.06], [0.29, 2.27, 8.15], [3.43, 4.54, 2.56], [4.42, 9.04, 7.67], [9.36, 6.9, 1.2], [9.56, 6.45, 5.81], [6.97, 3.48, 5.33], [0.42, 3.58, 2.46], [6.27, 4.39, 7.45], [1.29, 5.31, 8.36], [10.07, 7.44, 8.68], [7.89, 5.29, 9.93], [3.55, 0.83, 9.15], [1.58, 5.14, 5.47], [3.05, 1.86, 3.35], [2.26, 3.17, 10.51], [0.16, 0.43, 3.4]], "Zn": [[7.03, 0.66, 1.58], [0.66, 8.66, 8.01], [7.12, 2.07, 4.08], [5.31, 8.87, 1.15], [9.22, 10.87, 3.96], [4.21, 7.84, 9.19], [2.05, 3.82, 1.38], [10.54, 5.95, 7.47], [0.79, 3.7, 4.38], [4.83, 7.15, 3.8], [5.82, 10.09, 4.09], [5.27, 10.57, 8.97], [1.97, 6.28, 9.91], [0.86, 3.71, 9.35], [3.72, 0.67, 1.87], [10.41, 0.74, 8.98], [10.4, 7.84, 10.57], [1.65, 0.89, 4.4], [4.16, 5.85, 1.15], [7.61, 5.69, 1.06], [5.74, 7.75, 6.82], [2.04, 7.58, 1.99], [2.78, 4.83, 7.12], [8.12, 7.62, 8.85]]}}, "density": {"method": "The volume that VASP's r²SCAN+rVV10 gave after the learned potential's quench.", "known_error": "It was 4% from the measured density (root mean square) in 45 oxide glasses and dense films.", "g_per_cm3": 5.66}, "thermal_conductivity": {"method": "Calculated by the harmonic theory of Allen and Feldman, in r²SCAN+rVV10 without spin, by our plane-wave PAW DFT code. That relaxed the cell's atoms again at its volume, to 0.003 eV/Å, and found its force constants by perturbation theory, at 500 eV and Γ. They were interpolated to 4×4×4 wavevectors, with the long-ranged forces of the Born charges. A mode's diffusivity sums its couplings to the others by the heat flux, and we gave that sum's delta function a Gaussian's standard deviation of 0.94 meV, which is four spacings of the lower half of the modes. The modes have Bose–Einstein statistics, and the structure is frozen at every temperature. Anharmonicity, the long free paths of sound waves, any electrons' heat and a film's interfaces are left out.", "known_error": "It usually reads low, and it failed its check on films. For about 55 bulk oxide glasses at room temperature, it gave a median 0.8 of the measured value, and 0.65 to 1.1 for eight in ten. About a quarter of those were measured as diffusivities, which we multiplied by our own heat capacities. For 19 oxide and nitride films the median was 0.8 too, but that range was 0.5 to 1.6, and it predicted the changes between one laboratory's films no better than assuming none. In–Zn and In–Ga–Zn oxides read 0.45 to 0.75, and no oxide of Hf or Zr could be checked. Other temperatures are nearly unchecked, and the cold values can be much lower still, as Si₃N₄'s was at 100 K.", "at_300_k_w_per_m_k": 0.713, "along_x_y_and_z_at_300_k_w_per_m_k": [0.692, 0.684, 0.764], "by_temperature_w_per_m_k": {"100 K": 0.425, "150 K": 0.545, "200 K": 0.624, "250 K": 0.677, "300 K": 0.713, "400 K": 0.757, "500 K": 0.781, "600 K": 0.795}}, "dielectric_response": {"method": "Perturbation theory in r²SCAN+rVV10 by our DFT code, on a shifted 2×2×2 mesh, with the ions' part from the harmonic modes at Γ. One soft mode can dominate that part in a cell.", "known_error": "These weren't themselves checked against measurements. In 356 oxide cells both constants were a median 2% above those of a method in VASP, whose static constant erred by about 25% against measured oxides. That one was 1.6 to 1.8 times too high for five of nine films with much La or Zr, and only 0.4 to 0.6 of the four highest measured constants, those of Nb₂O₅, SrTa₂O₆, LaLuO₃ and a bismuth borate.", "electronic_dielectric_constant": 4.0, "static_dielectric_constant": 13.3, "mean_born_charges_e": {"Ge": 3.38, "In": 3.2, "O": -1.99, "Zn": 2.16}}, "run_times": ["r²SCAN+rVV10 relaxation, perturbation theory with a field and Allen–Feldman sums in our DFT code (103 atoms): 482 s on 16 vCPUs (AMD EPYC)."]}